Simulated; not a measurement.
{"formula": "Hg3PuS2Cl6", "space_group": "C2/m", "property": "magnetic ground state among collinear orders", "method": {"name": "r²SCAN+rVV10", "program": "dft", "known_error": "On compounds of Ce, Yb and the actinides in our tests, it told rightly whether a magnet has a net moment or is an antiferromagnet in 29 of 41, and gave moments to 30 of 43 that have no magnetic order."}, "notes": ["The moments are spins alone, and a site's is that within a sphere whose radius is about 0.4 of its atom's shortest bond.", "The values with spin–orbit coupling rest on a further run, with no atom moved and the spins started along c. All the others leave it out. A small change in an actinide's spin doesn't show that the coupling matters little.", "A partly filled 5f shell has several states in r²SCAN, and a calculation can end in one that is up to 0.1 eV per atom above the lowest, with another gap and another ranking of the magnetic orders.", "The moments on plutonium are the spins alone, without the orbital moment, which opposes the spin and is usually as large or larger. The real moments on plutonium, and their order, may be quite different, or they may vanish.", "r²SCAN puts the filled 5f levels of plutonium too high and the empty ones too low, so the real gap may be much wider than r²SCAN's, as it was by 1.5 to 2 eV in our tests of three dioxides."], "caution": "Some of these results are doubtful; see the notes after them.", "values": {"magnetic_order": "ferromagnetic", "kind_of_order_is_decided_in_this_method": false, "net_moment_μB_per_formula_unit": 4.0, "magnetisation_T": 0.14, "site_moments_μB": {"Pu": 3.86}, "with_spin_orbit": {"sizes_of_spin_moments_μB": {"Pu": 3.67}, "net_spin_moment_μB_per_formula_unit": 3.86}, "without_it_on_the_same_k_points": {"sizes_of_spin_moments_μB": {"Pu": 3.86}, "net_spin_moment_μB_per_formula_unit": 4.0}, "list_of_orders": [{"order": "spins opposed in all of the Pu–Pu pairs at 6.40 Å, none at 7.45 Å and none at 8.32 Å", "energy_meV_per_magnetic_atom": -0.7}, {"order": "parallel spins", "energy_meV_per_magnetic_atom": 0}, {"order": "spins opposed in none of the Pu–Pu pairs at 6.40 Å, none at 7.45 Å and all at 8.32 Å", "energy_meV_per_magnetic_atom": 0.3}, {"order": "spins opposed in all of the Pu–Pu pairs at 6.40 Å, half at 7.45 Å and 3/4 at 8.32 Å", "energy_meV_per_magnetic_atom": 0.3}]}, "structure": {"cell": {"a": 14.873, "b": 7.448, "c": 6.396, "beta": 113.55}, "sites": [["Hg", "2a", 0, 0, 0], ["Hg", "4e", 0.25, 0.25, 0], ["Pu", "2d", 0, 0.5, 0.5], ["S", "4i", 0.175, 0, 0.1148], ["Cl", "4i", 0.4051, 0, 0.0523], ["Cl", "8j", 0.1175, 0.251, 0.4823]], "relaxed_in": "r²SCAN+rVV10", "starting_structure": "a calculated one from the Alexandria database"}, "ground_state": {"method": "r²SCAN+rVV10", "program": "dft", "energy_above_hull_meV_per_atom": 70}, "notes_on_the_results": {"notes": ["A run with spin–orbit coupling can settle in several states, so it was started both afresh and from the saved density of a run without the coupling. The start from the density gives the values with the coupling, since it ended 9 meV per Pu atom below the fresh start, which had a gap of 1.20 eV. These starts can't rule out a still lower state. Each run that read the density was on the DFT code, and its time includes a repeat of the run that saved it.", "By their coarse meshes of k-points, the list's energies can be several meV off.", "The magnetic order is undecided, since the lowest states are too close to rank with confidence. One of them has opposed spins and no net moment, and the values are for another.", "This is the lowest state found from seven collinear starts. The list's distances and energies, per Pu, are from rougher runs with fewer k-points, on the structure relaxed from parallel spins. With the full k-points, and relaxed only where that promised a gain, the best other state lies 0.2 meV per Pu higher. The gap depends on the order: in r²SCAN+rVV10 and on the same k-points, another state, with opposed spins and no net moment, has a gap that is 0.12 eV wider. The list leaves out further states, from +0.4 up."]}}